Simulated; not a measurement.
{"formula": "AgGaTe1.5S0.5", "space_group": "I-42d", "property": "random alloy", "of": {"alloy": "AgGa(Te1-xSx)2", "x": 0.25}, "method": {"name": "r²SCAN+rVV10 on a special quasirandom cell of 80 atoms, at 0 K and without the entropy of mixing; the gap is HSE06's without spin–orbit coupling, self-consistent on one k-point, plus what a dense mesh adds in the end members, and with degenerate band edges averaged", "program": "The DFT code, and icet 4.0 for the arrangement", "known_error": "In our tests on 14 alloys of tetrahedral semiconductors, the gap (with spin–orbit coupling, where that was calculated) was on average 0.2 eV narrower than the measured one (mostly at low temperature); and outside the nitrides the bowing was on average 0.1 eV off, and usually too small."}, "notes": ["The distances are means over each shared site's 4 nearest atoms.", "The formation energy is relative to fcc Ag, α-Ga, trigonal Te and orthorhombic S₈."], "structure": {"cell": {"a": 6.173, "c": 11.588}, "sites": [["Ag", "4a", 0, 0, 0], ["Ga", "4b", 0, 0, 0.5], [{"Te": 0.75, "S": 0.25}, "8d", 0.2726, 0.25, 0.125]], "relaxed_in": "r²SCAN+rVV10", "starting_structure": "one between the relaxed AgGaTe2 and AgGaS2, both begun in the structure of AgGaTe2, which is a measured one from the Crystallography Open Database"}, "values": {"band_gap_eV": 1.35, "band_gap_with_spin_orbit_eV": 1.23, "gap_type": "direct", "valence_top_at": "Γ", "conduction_bottom_at": "Γ", "bowing_at_this_x_eV": 0.84, "end_members_gaps_in_this_structure_eV": {"AgGaTe2": 1.25, "AgGaS2": 2.29}, "mixing_energy_meV_per_atom": 23.6, "interaction_parameter_eV_per_shared_site": 0.251, "formation_energy_eV_per_atom": -0.358, "density_g_per_cm3": 5.79, "volume_Å3_per_atom": 27.6, "volume_above_vegards_law_percent": -0.4, "mean_nearest_neighbour_distances_Å": {"Ag–Te": 2.78, "Ag–S": 2.55, "Ga–Te": 2.62, "Ga–S": 2.33}}, "ground_state": {"method": "r²SCAN+rVV10", "program": "dft", "energy_above_hull_meV_per_atom": 24}, "notes_on_the_results": {"notes": ["The gap with spin–orbit coupling is HSE06's, less the 0.12 eV that the coupling takes from r²SCAN+rVV10's gap in this cell.", "The structure is the supercell's average, in AgGaTe2's symmetry, and the atoms lie up to 0.57 Å from its sites. A learned potential took the relaxation's first steps, and DFT finished it."]}, "run_times": {"this_property": ["r²SCAN+rVV10 single point, 4 runs (8 atoms): from 4 s (75 k-points) to 15 s (147 k-points) on 4 vCPUs, summing to 41 s.", "r²SCAN+rVV10 relaxation (8 atoms, 75 k-points, 5 steps): 9 s on 4 vCPUs (AMD EPYC 9R45).", "r²SCAN+rVV10 single point with band energies, 2 runs (8 atoms, 5×5×5 k-mesh): 12 s (bands at 3 k-points) and 23 s (bands at 61 k-points) on 4 vCPUs (Intel Xeon).", "r²SCAN+rVV10+SOC single point with band energies (8 atoms, 75 k-points, bands at 9 k-points): 20 s on 4 vCPUs (AMD EPYC 9R45).", "r²SCAN+rVV10+SOC single point with band energies (8 atoms, 75 k-points, with a search for the band edges over many further k-points): 14 s on 16 vCPUs (Intel Xeon).", "The learned potential PET-MAD, first guess at the structure, which DFT may not use (8 atoms): 11 s on 4 vCPUs (AMD EPYC).", "r²SCAN+rVV10 single point, 4 runs (8 atoms): from 9 s (75 k-points, spin-polarised) to 18 s (80 k-points) on 4 vCPUs (AMD EPYC), summing to 48 s.", "r²SCAN+rVV10 relaxation (8 atoms, 75 k-points, 5 steps): 13 s on 4 vCPUs (AMD EPYC).", "r²SCAN+rVV10 relaxation (80 atoms, 2×2×2 k-mesh, 5 steps): 1.9 min on 16 vCPUs (AMD EPYC).", "r²SCAN+rVV10 single point with band energies, 4 runs (8 atoms): from 6 s (75 k-points, bands at 3 k-points) to 10 s (10 k-points, bands at 3 k-points) on 4 vCPUs (AMD EPYC), summing to 33 s.", "r²SCAN+rVV10 single point with band energies (80 atoms, 1 k-point, bands at 1 k-point): 24 s on 16 vCPUs (AMD EPYC).", "The learned potential PET-MAD, relaxations of the shaken end members, with the choice of their supercell (80 atoms): 48 s on 4 vCPUs (AMD EPYC).", "HSE06 single point with band energies, 4 runs (8 atoms, bands at 3 k-points): from 12 s (10 k-points) to 44 s (75 k-points) on 16 vCPUs (AMD EPYC), summing to 99 s.", "icet and the learned potential PET-MAD, search for a special quasirandom structure, and its relaxation to start DFT from (80 atoms): 61 s on 4 vCPUs (AMD EPYC).", "r²SCAN+rVV10+SOC single point with band energies, 2 runs (8 atoms, 10 k-points, bands at 3 k-points): 12 to 22 s each on 4 vCPUs (AMD EPYC).", "r²SCAN+rVV10+SOC single point with band energies (80 atoms, 1 k-point, bands at 1 k-point): 76 s on 16 vCPUs (AMD EPYC).", "HSE06 single point with unfolded bands (80 atoms, 1 k-point, bands at 1 k-point): 13 min on 32 vCPUs (AMD EPYC).", "Together these used 8.8 vCPU-hours.", "Of these, the runs added for a random alloy's supercell (methods run: r²SCAN+rVV10, a learned potential, HSE06, r²SCAN+rVV10+SOC) used 8.7 vCPU-hours.", "A calculation may also rest on runs that weren't added for it.", "Its runs, timed or not, include those on its pure end members."]}}